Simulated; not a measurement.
{"material": "Mg₂Er on ZnO(0001)", "family": "contacts to zinc oxide and gallium oxide", "design": {"semiconductor": "ZnO", "face": "(0001)", "contact": "Mg2Er"}, "name": "Mg₂Er on ZnO(0001)", "semiconductor": "ZnO", "semiconductor_face": "(0001)", "contact": "Mg2Er", "contact_structure": "relaxed from COD 1524755", "contact_space_group": "P6_3/mmc", "spin": "none, so any magnetic order is left out", "terminating_element": null, "segregated_element": null, "method": "Periodic cells of alternating semiconductor and contact, each with two interfaces and its own orientation of the contact, which takes the strain. The learned potential PET-MAD chose each cell's endings and arrangement. Our DFT code then relaxed all but the semiconductor's middle in r²SCAN (PAW, 480 eV). A barrier joins r²SCAN's Fermi level to the bulk's HSE06 band edges through the electrostatic potential in that middle, with spin–orbit coupling in the valence edge. It is the named face's, and the interface energy is the mean of that face's and the opposite one's. The interface energy is against the bulk semiconductor and the strained contact, whose strain energy is the learned potential's, at the chemical potentials given, which are in the middle of any range that is left free, and against the pure element for any added atoms. That with no reservoir has each cell at the potentials that favour it least, of those that the two crystals allow. A relaxation has settled once its forces are under 0.12 eV/Å and the next step promises under 0.03 eV, or once they are under 0.35 eV/Å and two steps have gained under 0.03 eV.", "check_against_measurements": {"summary": "This method failed its comparison with measurements on such contacts. Against published electron barriers of 28 contacts on ZnO and β-Ga₂O₃, it was 0.57 eV off (root mean square), and 0.28 eV too low on average. The difference between two contacts was 0.75 eV off, which is worse than the 0.25 eV of predicting none, as it makes barriers vary with the metal far more than measured ones do. Compounds and interface energies are unchecked. That comparison came before the search was made to favour stoichiometric faces, and a rerun of most of its cases was still worse than predicting none. The calculated gaps of ZnO and β-Ga₂O₃ are only 2.50 and 4.19 eV, against a measured 3.35 (as quoted in Allen's thesis, University of Canterbury, 2008) and 4.88 (as quoted by Mock et al., Physical Review B 96, 245205, 2017), so hole barriers are probably too low. So these values are this method's, and aren't known to be a real contact's.", "properties": {}}, "known_limit": "Where our DFT code holds a lanthanide's 4f shell in the core, it uses pslibrary's PAW files with an added f projector. That projector was set by agreement with VASP, so a repeat in VASP isn't wholly independent.", "notes": ["on this polar face the barrier is rough, as the potential's slope in the semiconductor's middle is followed in a straight line to the face", "the 4f electrons of Er are held in the core, as for a trivalent atom", "every interface is clean and at 0 K; the search lets the outer 3 to 4 Å of each crystal mix, which for a reactive metal can take up most or all of the contact, as that may be only 11 Å thick", "the search is short and can miss the lowest arrangement, and the barriers have no image lowering or band bending", "the k-mesh is shifted to leave out the zone's centre, so states at a band's very edge aren't sampled; a negative barrier means that the Fermi level lies in the band, and its size is rough", "VASP supplied the band edges' small steps from the k-mesh to the true extrema, and the spin–orbit shift", "the learned potential was given Y in place of Er", "in choosing the cells, any more or less O than a stoichiometric face has was priced at whichever end of the semiconductor's range of chemical potentials favours it least", "the search could add or remove outer atoms, so the element that meets the contact needn't be the one that usually ends this face"], "caution": "Some of these results are doubtful; see the notes after them.", "electron_barrier_eV": -0.14, "hole_barrier_eV": 2.64, "hse06_band_gap_eV": 2.5, "interface_energy_J_per_m2": -7.55, "interface_energy_with_no_reservoir_J_per_m2": -5.76, "values_are": "means over the cells", "cells_without_a_result": 0, "barrier_standard_error_eV": 0.49, "barrier_standard_error_is": "from these cells' scatter", "chemical_potentials_against_the_elements_eV": {"Zn": -1.64, "O": -1.64, "Mg": -0.06, "Er": -0.13}, "cells": [{"contact_face": "(10-10)", "contact_strains_percent": [-0.4, -6.5], "area_angstrom2": 54.5, "formula": "Er14Mg19O60Zn54", "electron_barrier_eV": 0.36, "hole_barrier_eV": 2.14, "interface_energy_J_per_m2": -7.1, "rough_electron_barrier_at_the_opposite_face_eV": -0.5, "depth_of_the_deepest_atom_whose_bonding_differs_from_the_bulks_angstrom": 5.1, "k_mesh": [6, 4, 1], "largest_force_eV_per_angstrom": 0.098, "relaxation_settled": true, "thickest_mixed_layer_angstrom": 5.8, "contact_atoms": 33, "contact_atoms_over_3.6_angstrom_from_the_semiconductors": 5, "structure_from_the_learned_potential": {"lattice_angstrom": [[0.0, 5.61, 0.0], [-9.716, 0.0, 0.0], [0.429, -2.715, 39.588]], "species": ["Mg", "Mg", "O", "Mg", "O", "Zn", "Er", "O", "Er", "Zn", "Er", "Zn", "O", "Mg", "O", "O", "Zn", "Zn", "Zn", "Er", "O", "O", "O", "O", "O", "O", "Zn", "Zn", "Zn", "Zn", "Zn", "Zn", "O", "O", "O", "O", "O", "O", "Zn", "Zn", "Zn", "Zn", "Zn", "Zn", "O", "O", "O", "O", "O", "O", "Zn", "Zn", "Zn", "Zn", "Zn", "Zn", "O", "O", "O", "O", "O", "O", "Zn", "Zn", "Zn", "Zn", "Zn", "Zn", "O", "O", "O", "O", "O", "O", "Zn", "Zn", "Zn", "Zn", "Zn", "Zn", "O", "O", "O", "O", "O", "O", "Zn", "Zn", "Zn", "Zn", "Zn", "Zn", "Zn", "Zn", "Zn", "Zn", "Zn", "O", "O", "O", "Zn", "O", "O", "Zn", "Zn", "Zn", "Zn", "Er", "Zn", "O", "Zn", "O", "Er", "O", "Mg", "O", "Er", "O", "O", "O", "Mg", "Er", "O", "Er", "O", "O", "Mg", "Er", "O", "O", "O", "Mg", "Mg", "Mg", "Mg", "Mg", "Mg", "Er", "Er", "Mg", "Mg", "Er", "Er", "Mg", "Mg", "Mg", "Mg"], "cartesian_positions_angstrom": [[-7.736, 5.99, -15.061], [-4.394, 4.347, -14.479], [-6.259, 4.583, -15.264], [-1.471, 4.079, -14.476], [-6.479, 1.717, -14.339], [-2.908, 1.38, -14.216], [-7.822, 3.347, -14.339], [-7.976, 5.204, -13.097], [-6.149, 6.572, -12.334], [-2.83, 3.028, -12.233], [-0.161, 0.935, -12.469], [-3.228, 5.595, -12.104], [-8.046, 2.22, -11.724], [-8.085, 4.149, -11.327], [-6.647, 5.295, -10.649], [-9.548, 5.31, -10.744], [-4.704, 4.981, -10.155], [-3.152, 1.726, -10.214], [-1.699, 4.481, -10.328], [-8.122, 0.941, -9.49], [-4.841, 4.636, -8.234], [-6.578, 1.869, -8.172], [-9.621, 1.866, -8.144], [-3.229, 1.807, -8.246], [-1.617, 4.612, -8.312], [-8.107, 4.844, -8.058], [-4.879, 2.737, -7.621], [-1.593, 2.747, -7.604], [-3.202, 5.546, -7.552], [-0.164, 5.573, -7.408], [-8.096, 3.002, -7.404], [-6.343, 5.589, -7.398], [-6.445, 0.006, -5.483], [-8.096, 2.838, -5.486], [-3.235, -0.014, -5.595], [-4.851, 2.794, -5.631], [-0.038, 0.005, -5.493], [-1.628, 2.796, -5.622], [-8.101, 4.72, -4.869], [-0.02, 1.894, -4.888], [-4.826, 4.634, -4.889], [-6.456, 1.898, -4.885], [-1.651, 4.635, -4.882], [-3.241, 1.857, -4.919], [-8.097, 4.675, -2.929], [0.0, 1.87, -2.929], [-4.858, 4.675, -2.929], [-6.478, 1.87, -2.929], [-1.619, 4.675, -2.929], [-3.239, 1.87, -2.929], [-6.478, 0.0, -2.296], [-8.097, 2.805, -2.296], [-3.239, 0.0, -2.296], [-4.858, 2.805, -2.296], [0.0, 0.0, -2.296], [-1.619, 2.805, -2.296], [-6.478, 0.0, -0.316], [-8.097, 2.805, -0.316], [-3.239, 0.0, -0.316], [-4.858, 2.805, -0.316], [0.0, 0.0, -0.316], [-1.619, 2.805, -0.316], [-8.097, 4.675, 0.316], [0.0, 1.87, 0.316], [-4.858, 4.675, 0.316], [-6.478, 1.87, 0.316], [-1.619, 4.675, 0.316], [-3.239, 1.87, 0.316], [-8.097, 4.675, 2.296], [0.0, 1.87, 2.296], [-4.858, 4.675, 2.296], [-6.478, 1.87, 2.296], [-1.619, 4.675, 2.296], [-3.239, 1.87, 2.296], [-6.478, 0.0, 2.929], [-8.097, 2.805, 2.929], [-3.239, 0.0, 2.929], [-4.858, 2.805, 2.929], [0.0, 0.0, 2.929], [-1.619, 2.805, 2.929], [-6.488, 0.05, 4.918], [-8.074, 2.757, 4.919], [-3.226, 0.06, 4.94], [-4.861, 2.827, 4.9], [0.012, -0.034, 4.916], [-1.657, 2.758, 4.932], [-8.072, 4.639, 5.485], [-0.006, 1.846, 5.496], [-4.866, 4.709, 5.457], [-6.43, 1.878, 5.691], [-1.622, 4.647, 5.464], [-3.296, 1.908, 5.706], [-9.666, 5.404, 8.057], [-1.856, 2.609, 7.994], [-7.785, 2.464, 7.856], [-5.023, 2.881, 7.931], [-3.211, 0.157, 7.89], [-9.699, 1.754, 7.514], [-1.643, 4.526, 7.459], [-4.861, 4.847, 7.448], [-6.517, 0.12, 8.083], [-8.016, 4.451, 7.471], [-5.868, 3.327, 9.62], [-2.244, 0.928, 9.984], [0.059, 2.226, 9.828], [-7.619, 4.002, 10.213], [-0.132, 5.282, 10.701], [-5.173, 2.784, 11.556], [-7.569, 0.952, 10.383], [-3.112, 2.019, 11.406], [-1.906, 3.555, 10.793], [-7.05, 3.813, 12.253], [-8.831, 2.748, 12.834], [-4.383, 4.371, 12.957], [-6.182, -0.212, 13.104], [-4.976, 1.468, 13.52], [-2.97, 0.511, 13.049], [-1.108, 1.762, 13.659], [0.319, 4.154, 14.486], [-8.08, 1.658, 14.616], [-1.456, 3.255, 14.918], [-4.764, 3.204, 14.891], [-6.441, 4.657, 15.007], [-0.191, 0.528, 15.209], [-2.334, 5.071, 15.09], [-3.028, 2.323, 15.899], [-6.858, 0.677, 15.86], [-8.018, 3.446, 16.152], [-0.437, 2.466, 16.648], [-6.051, 2.285, 16.478], [-8.433, 0.017, 17.036], [-2.231, 3.172, 17.539], [-3.16, 0.452, 16.585], [0.042, 1.38, 18.258], [-5.216, 1.954, 18.235], [-7.385, -0.208, 18.855], [-7.471, 2.686, 19.768], [-4.331, 4.574, 20.022], [-0.692, 4.348, 20.276], [-2.55, 1.652, 20.029], [-7.403, 4.598, 21.83], [-5.538, 1.706, 22.126], [0.425, 1.617, 22.029], [-2.515, 0.215, 22.651], [-2.472, 3.018, 22.73], [-0.109, 4.42, 23.744], [-4.783, 4.479, 23.731]]}, "structure_relaxed_in_r2scan": {"lattice_angstrom": [[0.0, 5.61, 0.0], [-9.716, 0.0, 0.0], [0.458, -2.675, 39.571]], "species": ["Mg", "Mg", "O", "Mg", "O", "Zn", "Er", "O", "Er", "Zn", "Er", "Zn", "O", "Mg", "O", "O", "Zn", "Zn", "Zn", "Er", "O", "O", "O", "O", "O", "O", "Zn", "Zn", "Zn", "Zn", "Zn", "Zn", "O", "O", "O", "O", "O", "O", "Zn", "Zn", "Zn", "Zn", "Zn", "Zn", "O", "O", "O", "O", "O", "O", "Zn", "Zn", "Zn", "Zn", "Zn", "Zn", "O", "O", "O", "O", "O", "O", "Zn", "Zn", "Zn", "Zn", "Zn", "Zn", "O", "O", "O", "O", "O", "O", "Zn", "Zn", "Zn", "Zn", "Zn", "Zn", "O", "O", "O", "O", "O", "O", "Zn", "Zn", "Zn", "Zn", "Zn", "Zn", "Zn", "Zn", "Zn", "Zn", "Zn", "O", "O", "O", "Zn", "O", "O", "Zn", "Zn", "Zn", "Zn", "Er", "Zn", "O", "Zn", "O", "Er", "O", "Mg", "O", "Er", "O", "O", "O", "Mg", "Er", "O", "Er", "O", "O", "Mg", "Er", "O", "O", "O", "Mg", "Mg", "Mg", "Mg", "Mg", "Mg", "Er", "Er", "Mg", "Mg", "Er", "Er", "Mg", "Mg", "Mg", "Mg"], "cartesian_positions_angstrom": [[-7.746, 5.962, -15.109], [-4.388, 4.466, -14.494], [-6.283, 4.508, -15.301], [-1.358, 4.111, -14.636], [-6.517, 1.684, -14.278], [-2.915, 1.485, -14.218], [-7.843, 3.311, -14.391], [-7.948, 5.087, -13.068], [-6.253, 6.425, -12.305], [-2.102, 2.987, -12.191], [-0.064, 0.827, -12.475], [-3.357, 5.638, -12.143], [-8.003, 2.08, -11.607], [-8.161, 4.03, -11.274], [-6.705, 5.191, -10.592], [-9.564, 5.316, -10.693], [-4.719, 5.038, -10.136], [-3.321, 1.811, -10.242], [-1.655, 4.422, -10.248], [-8.128, 0.903, -9.503], [-4.858, 4.656, -8.197], [-6.599, 1.852, -8.166], [-9.605, 1.847, -8.129], [-3.24, 1.833, -8.222], [-1.62, 4.627, -8.246], [-8.119, 4.84, -8.029], [-4.9, 2.748, -7.648], [-1.588, 2.738, -7.627], [-3.219, 5.571, -7.562], [-0.151, 5.584, -7.392], [-8.098, 2.986, -7.418], [-6.368, 5.596, -7.393], [-6.448, 0.008, -5.467], [-8.096, 2.836, -5.483], [-3.237, -0.009, -5.581], [-4.857, 2.797, -5.626], [-0.039, 0.005, -5.467], [-1.626, 2.796, -5.612], [-8.101, 4.717, -4.877], [-0.021, 1.899, -4.896], [-4.825, 4.637, -4.899], [-6.456, 1.901, -4.894], [-1.657, 4.635, -4.891], [-3.244, 1.865, -4.934], [-8.097, 4.675, -2.929], [0.0, 1.87, -2.929], [-4.858, 4.675, -2.929], [-6.478, 1.87, -2.929], [-1.619, 4.675, -2.929], [-3.239, 1.87, -2.929], [-6.478, 0.0, -2.296], [-8.097, 2.805, -2.296], [-3.239, 0.0, -2.296], [-4.858, 2.805, -2.296], [0.0, 0.0, -2.296], [-1.619, 2.805, -2.296], [-6.478, 0.0, -0.316], [-8.097, 2.805, -0.316], [-3.239, 0.0, -0.316], [-4.858, 2.805, -0.316], [0.0, 0.0, -0.316], [-1.619, 2.805, -0.316], [-8.097, 4.675, 0.316], [0.0, 1.87, 0.316], [-4.858, 4.675, 0.316], [-6.478, 1.87, 0.316], [-1.619, 4.675, 0.316], [-3.239, 1.87, 0.316], [-8.097, 4.675, 2.296], [0.0, 1.87, 2.296], [-4.858, 4.675, 2.296], [-6.478, 1.87, 2.296], [-1.619, 4.675, 2.296], [-3.239, 1.87, 2.296], [-6.478, 0.0, 2.929], [-8.097, 2.805, 2.929], [-3.239, 0.0, 2.929], [-4.858, 2.805, 2.929], [0.0, 0.0, 2.929], [-1.619, 2.805, 2.929], [-6.5, 0.067, 4.905], [-8.077, 2.752, 4.895], [-3.25, 0.045, 4.913], [-4.842, 2.833, 4.898], [-0.01, -0.047, 4.892], [-1.661, 2.752, 4.9], [-8.077, 4.643, 5.484], [-0.013, 1.841, 5.482], [-4.89, 4.719, 5.505], [-6.425, 1.897, 5.723], [-1.649, 4.638, 5.474], [-3.285, 1.888, 5.717], [-9.746, 5.376, 8.065], [-1.899, 2.59, 8.005], [-7.866, 2.469, 7.851], [-5.228, 2.874, 7.89], [-3.233, 0.161, 7.921], [-9.745, 1.706, 7.466], [-1.714, 4.51, 7.44], [-4.928, 4.855, 7.493], [-6.62, 0.041, 8.247], [-8.106, 4.448, 7.439], [-5.644, 3.176, 9.729], [-2.234, 0.942, 10.077], [0.045, 2.242, 9.774], [-7.397, 3.983, 10.235], [-0.131, 5.162, 10.742], [-5.079, 2.797, 11.717], [-7.591, 0.93, 10.478], [-3.054, 1.95, 11.58], [-1.815, 3.466, 11.137], [-7.0, 3.792, 12.254], [-8.753, 2.73, 12.911], [-4.349, 4.396, 13.067], [-6.19, -0.21, 13.157], [-4.984, 1.494, 13.604], [-2.994, 0.554, 13.309], [-1.012, 1.706, 13.648], [0.38, 4.149, 14.478], [-8.04, 1.655, 14.639], [-1.402, 3.238, 14.861], [-4.774, 3.206, 14.977], [-6.458, 4.635, 15.015], [-0.136, 0.512, 15.218], [-2.236, 5.054, 15.204], [-3.001, 2.225, 15.784], [-6.82, 0.67, 15.884], [-8.0, 3.456, 16.124], [-0.399, 2.444, 16.6], [-6.063, 2.31, 16.494], [-8.427, -0.006, 17.014], [-2.217, 3.124, 17.416], [-3.075, 0.396, 16.745], [0.05, 1.416, 18.256], [-5.18, 1.988, 18.224], [-7.36, -0.132, 18.81], [-7.426, 2.793, 19.703], [-4.319, 4.583, 20.004], [-0.762, 4.372, 20.13], [-2.575, 1.654, 19.962], [-7.368, 4.639, 21.803], [-5.547, 1.761, 22.119], [0.442, 1.587, 21.828], [-2.503, 0.271, 22.575], [-2.46, 3.061, 22.606], [-0.062, 4.407, 23.657], [-4.795, 4.594, 23.733]]}}, {"contact_face": "(0001)", "contact_strains_percent": [-6.5, -6.5], "area_angstrom2": 27.3, "formula": "Er10Mg13O28Zn24", "electron_barrier_eV": -0.63, "hole_barrier_eV": 3.13, "interface_energy_J_per_m2": -7.99, "rough_electron_barrier_at_the_opposite_face_eV": -0.09, "depth_of_the_deepest_atom_whose_bonding_differs_from_the_bulks_angstrom": 5.3, "k_mesh": [6, 6, 1], "largest_force_eV_per_angstrom": 0.093, "relaxation_settled": true, "thickest_mixed_layer_angstrom": 2.7, "contact_atoms": 23, "contact_atoms_over_3.6_angstrom_from_the_semiconductors": 12, "structure_from_the_learned_potential": {"lattice_angstrom": [[0.0, 5.61, 0.0], [-4.858, -2.805, 0.0], [-0.123, -2.238, 42.313]], "species": ["Mg", "Mg", "Mg", "O", "Er", "O", "O", "Er", "O", "Mg", "Zn", "Zn", "Zn", "O", "O", "O", "Zn", "Zn", "Zn", "O", "O", "O", "Zn", "Zn", "Zn", "O", "O", "O", "Zn", "Zn", "Zn", "O", "O", "O", "Zn", "Zn", "Zn", "O", "O", "O", "Zn", "Zn", "Zn", "O", "O", "O", "Zn", "Zn", "Zn", "Zn", "Zn", "Zn", "O", "O", "O", "Er", "Er", "Er", "O", "O", "O", "Mg", "Er", "Mg", "Mg", "Mg", "Er", "Mg", "Er", "Mg", "Mg", "Mg", "Er", "Mg", "Er"], "cartesian_positions_angstrom": [[-4.747, -1.527, -16.477], [-2.408, 2.484, -16.396], [-2.161, -0.221, -15.762], [-1.277, 1.538, -15.042], [-0.125, 3.559, -14.123], [-1.993, -0.97, -13.789], [-3.537, 2.021, -13.2], [-1.738, 0.948, -12.745], [-4.819, -0.694, -12.581], [-3.274, -1.832, -12.474], [-1.955, -0.695, -10.122], [-0.11, 1.24, -10.076], [-2.813, 2.137, -10.054], [-1.63, -0.934, -8.18], [0.004, 1.854, -8.175], [-3.224, 1.885, -8.132], [-3.259, 0.004, -7.517], [-1.581, 2.817, -7.493], [-0.004, 5.584, -7.489], [-3.242, 0.002, -5.559], [-0.003, -0.002, -5.541], [-1.614, 2.81, -5.543], [0.003, 1.869, -4.893], [-1.627, 4.678, -4.893], [-3.235, 1.868, -4.898], [0.0, 1.87, -2.929], [-1.619, 4.675, -2.929], [-3.239, 1.87, -2.929], [-3.239, 0.0, -2.296], [0.0, 0.0, -2.296], [-1.619, 2.805, -2.296], [-3.239, 0.0, -0.316], [0.0, 0.0, -0.316], [-1.619, 2.805, -0.316], [0.0, 1.87, 0.316], [-1.619, 4.675, 0.316], [-3.239, 1.87, 0.316], [0.0, 1.87, 2.296], [-1.619, 4.675, 2.296], [-3.239, 1.87, 2.296], [-3.239, 0.0, 2.929], [0.0, 0.0, 2.929], [-1.619, 2.805, 2.929], [-3.207, -0.018, 4.954], [-0.04, -0.008, 4.912], [-1.635, 2.837, 4.917], [0.007, 1.906, 5.518], [-1.613, 4.67, 5.806], [-3.276, 1.845, 5.522], [-1.68, 2.248, 7.46], [-4.414, -2.459, 7.473], [-1.674, -0.91, 8.378], [-2.883, -0.202, 9.823], [-0.232, -0.206, 9.844], [-1.54, 3.122, 9.858], [-3.173, 1.84, 10.294], [0.067, 1.839, 10.358], [-1.549, -0.967, 11.622], [-4.464, 0.705, 12.066], [-3.502, -2.081, 12.066], [-1.544, 1.279, 12.068], [-3.169, 1.837, 13.211], [0.066, 1.836, 13.611], [-2.34, 3.25, 15.74], [0.04, 4.665, 15.739], [-2.374, 0.41, 15.748], [0.061, 1.84, 17.595], [-3.177, 1.842, 18.293], [-1.558, -0.964, 18.916], [-4.001, -2.345, 20.827], [-4.002, 0.416, 20.819], [-1.537, 1.841, 20.832], [-1.556, -0.957, 22.699], [-3.172, 1.849, 23.412], [0.021, 1.818, 24.063]]}, "structure_relaxed_in_r2scan": {"lattice_angstrom": [[0.0, 5.61, 0.0], [-4.858, -2.805, 0.0], [-0.558, -2.51, 42.115]], "species": ["Mg", "Mg", "Mg", "O", "Er", "O", "O", "Er", "O", "Mg", "Zn", "Zn", "Zn", "O", "O", "O", "Zn", "Zn", "Zn", "O", "O", "O", "Zn", "Zn", "Zn", "O", "O", "O", "Zn", "Zn", "Zn", "O", "O", "O", "Zn", "Zn", "Zn", "O", "O", "O", "Zn", "Zn", "Zn", "O", "O", "O", "Zn", "Zn", "Zn", "Zn", "Zn", "Zn", "O", "O", "O", "Er", "Er", "Er", "O", "O", "O", "Mg", "Er", "Mg", "Mg", "Mg", "Er", "Mg", "Er", "Mg", "Mg", "Mg", "Er", "Mg", "Er"], "cartesian_positions_angstrom": [[-4.982, -1.008, -16.642], [-2.918, 2.749, -15.23], [-2.034, -0.044, -15.82], [-1.246, 1.681, -14.949], [-0.11, 3.483, -14.034], [-1.985, -1.039, -13.895], [-3.437, 2.054, -13.355], [-1.685, 0.875, -12.728], [-4.781, -0.779, -12.578], [-3.226, -1.89, -12.288], [-1.869, -0.755, -10.169], [-0.039, 1.113, -10.031], [-2.88, 1.963, -10.08], [-1.637, -0.972, -8.203], [-0.01, 1.805, -8.166], [-3.232, 1.838, -8.139], [-3.259, -0.045, -7.538], [-1.601, 2.781, -7.521], [-0.012, 5.534, -7.489], [-3.242, -0.021, -5.562], [-0.005, -0.025, -5.534], [-1.618, 2.79, -5.552], [-0.0, 1.853, -4.905], [-1.631, 4.655, -4.899], [-3.234, 1.846, -4.907], [0.0, 1.87, -2.929], [-1.619, 4.675, -2.929], [-3.239, 1.87, -2.929], [-3.239, 0.0, -2.296], [0.0, 0.0, -2.296], [-1.619, 2.805, -2.296], [-3.239, 0.0, -0.316], [0.0, 0.0, -0.316], [-1.619, 2.805, -0.316], [0.0, 1.87, 0.316], [-1.619, 4.675, 0.316], [-3.239, 1.87, 0.316], [0.0, 1.87, 2.296], [-1.619, 4.675, 2.296], [-3.239, 1.87, 2.296], [-3.239, 0.0, 2.929], [0.0, 0.0, 2.929], [-1.619, 2.805, 2.929], [-3.204, -0.018, 4.949], [-0.032, -0.019, 4.91], [-1.619, 2.839, 4.913], [0.011, 1.893, 5.512], [-1.61, 4.67, 5.799], [-3.258, 1.851, 5.509], [-1.684, 2.202, 7.496], [-4.367, -2.429, 7.503], [-1.702, -0.884, 8.344], [-2.899, -0.192, 9.819], [-0.207, -0.18, 9.814], [-1.549, 3.094, 9.822], [-3.177, 1.838, 10.338], [0.066, 1.848, 10.399], [-1.552, -0.964, 11.534], [-4.476, 0.714, 12.02], [-3.492, -2.072, 12.028], [-1.541, 1.272, 12.026], [-3.169, 1.837, 13.206], [0.071, 1.839, 13.601], [-2.334, 3.26, 15.689], [0.055, 4.658, 15.696], [-2.351, 0.418, 15.691], [0.078, 1.846, 17.515], [-3.158, 1.855, 18.225], [-1.533, -0.944, 18.9], [-3.975, -2.322, 20.758], [-3.973, 0.447, 20.78], [-1.512, 1.868, 20.759], [-1.535, -0.924, 22.459], [-3.128, 1.859, 23.552], [0.113, 1.936, 23.968]]}}], "notes_on_the_results": {"notes": ["in cells 1 and 2 one or more of the contact's atoms have at least four O neighbours, as in their oxide, which the mixed layer's thickness can miss; the barrier is that of this reacted interface", "in cells 1 and 2 the two interfaces together hold much more O than the semiconductor's formula gives, as the search could add and remove atoms; a real contact with less O to draw on could have another barrier", "at electron barriers under 0.37 eV the Fermi level is inside r²SCAN's own conduction band, whose electrons may hold the barrier up", "in all of its cells the two crystals have mixed, so the interface isn't abrupt: the barrier there is that of the mixed layer found, and not of the contact's own crystal and face, and the interface energy includes the heat of that reaction, as far as this thin cell and short search let it go", "the search could add or remove atoms at the chemical potentials given, as if from a reservoir, and the interface energy includes what that gained; had the two crystals been their only source, with pure elements left over, the same cells would give −5.76 J/m², or less if those elements reacted in turn"]}, "run_times": ["structure search with the learned potential PET-MAD, 2 runs (75 to 147 atoms): 462 to 548 s each on 16 vCPUs (AMD EPYC).", "r²SCAN relaxation in our DFT code, 2 runs (75 to 147 atoms): 305 to 309 s each on 16 vCPUs (Intel Xeon).", "r²SCAN single point in our DFT code (147 atoms): 962 s on 16 vCPUs (AMD EPYC).", "r²SCAN single point in our DFT code (75 atoms): 105 s on 16 vCPUs (AMD EPYC)."]}